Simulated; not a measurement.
{"formula": "Ag2HgGeS4", "space_group": "I-42m", "property": "point defect", "of": {"defect": "F on S's site"}, "method": {"name": "HSE06 supercell at one k-point, with the atoms held where r²SCAN left them after a search in PBEsol, and corrected for its size", "program": "VASP 6.6.1, with our DFT code for the band gap and the permittivities, and pydefect 0.10.1 for the correction"}, "notes": ["Only the nearest neighbours are listed, so longer bonds may be left out.", "A shallow level's depth isn't the hybrid's own, since the model takes its mass and permittivity from the study in r²SCAN.", "The remaining notes are on the crystal's structure and ground state.", "r²SCAN puts Cu's and Ag's filled d levels too high, so such a compound's gap is typically 0.6 to 1.1 eV too narrow, and can close."], "caution": "Some of these results are doubtful; see the notes after them.", "structure": {"cell": {"a": 5.627, "c": 11.701}, "sites": [["Ag", "4d", 0, 0.5, 0.25], ["Hg", "2a", 0, 0, 0], ["Ge", "2b", 0, 0, 0.5], ["S", "8i", 0.2232, 0.2232, 0.3837]], "relaxed_in": "r²SCAN", "starting_structure": "a calculated one from the Alexandria database"}, "values": {"host_band_gap_eV": 1.23, "stable_charges": [1, 0], "transition_levels": [{"charges": "+1/0", "above_valence_band_eV": 1.22, "below_conduction_band_eV": 0.01, "kind": "shallow donor"}]}, "ground_state": {"method": "r²SCAN", "program": "our DFT code", "energy_above_hull_meV_per_atom": 11, "magnetic_order": "none"}, "notes_on_the_results": {"notes": ["Charges from +1 to −1 were calculated, in a supercell of 48 atoms whose images lie 10.6 Å apart. There, at one mean-value k-point, away from Γ, VASP relaxed eleven defect structures with PBEsol, and then, with r²SCAN, the best at each charge that the defect held. A relaxation stops, often at its first step in the second functional, once it is predicted to gain under 4 meV more in the first or 8 meV in the second, and that gain is counted. One that runs out of steps may have up to 50 meV left. The size correction (after Kumagai and Oba) uses a static permittivity of 10.2 to 15.4 by axis, from our DFT code's perturbation theory with r²SCAN. That functional gives this crystal a direct gap of only 0.55 eV, so the permittivity is a rough one, from a coarse k-mesh that avoids the points of high symmetry.", "VASP then ran HSE06 on three of the defect's structures and on the perfect cell, with the atoms held. Those are the states that were stable in r²SCAN or might become so, and the hybrid hasn't tested any other charge. The valence-band top is the perfect cell's highest level, moved by r²SCAN's step from its k-point to the true top, and the gap of 1.2 eV is HSE06's by our DFT code. These values leave out spin–orbit coupling, which narrows the ground state's gap by 0.03 eV.", "As the Fermi level rises through the gap, the defect's charge goes from +1 to 0. (+1/0) is shallow: no deeper state of its electron was found, and a hydrogen-like model with a calculated band mass of 0.14 free-electron masses binds it by roughly 0.011 eV. No negative state was found to be stable in the gap (though the crossing (+1/−1) lies only 0.38 eV inside the conduction band).", "Counting from the valence-band top, the study from r²SCAN's energies, in the same gap, has (+1/0) shallow, about 0.011 eV from the conduction-band bottom by a hydrogen-like model.", "At a charge of +1, it has 1 Ge at 1.77 Å, where S had 1 Ge at 2.24 Å, 2 Ag at 2.54 Å and 1 Hg at 2.59 Å (of which 2 Ag are now 3.45 to 3.48 Å away and 1 Hg is now 3.48 Å away), and lies 0.6 Å off the site.", "In HSE06 some of the charge is in a band at a charge of 0, so that state is left out.", "These further numbers aren't settled. A state at a charge of 0 isn't counted, since some of the charge is in a band. If it is counted, then by HSE06's own states, at +1, 0 and −1, (+1/0) lies 0.78 eV inside the conduction band. The energy of so spread an electron depends on the cell. At its one k-point, the perfect crystal's lowest empty level lies 1.06 eV above the conduction-band bottom, and the electron gains up to 0.12 eV by exchange with itself.", "The remaining notes are on the crystal's structure and ground state.", "The crystal lies 11 meV per atom above another structure of this formula, one from the Materials Project in space group Pc."], "on_the_method": {"known_error": "Twenty donors' levels were 0.13 eV from measured ones on average, but the eight deeper than 0.1 eV were 0.3 off and the worst 1.2."}}, "run_times": {"this_property": ["Our DFT code, HSE06 single point with band energies (8 atoms, 75 k-points, bands at 3 k-points): 53 s on 16 vCPUs (AMD EPYC).", "Our DFT code, r²SCAN single point with band energies (8 atoms, 5×5×5 k-mesh, bands at 4 k-points): 11 s on 4 vCPUs (AMD EPYC).", "Our DFT code, r²SCAN DFPT permittivity and Born charges with their ground state (8 atoms, 75 k-points): 4.5 min on 4 vCPUs (AMD EPYC).", "Our DFT code, r²SCAN DFPT Γ-point phonons with their ground state (8 atoms, 75 k-points): 8.2 min on 16 vCPUs (AMD EPYC).", "pydefect, finite-size charge corrections, 13 runs: 2 to 3 s each on 4 vCPUs (AMD EPYC), summing to 27 s.", "Its runs, timed or not, include those on the perfect crystal, and the semilocal search for the defect's structures."]}}